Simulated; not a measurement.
{"formula": "ZrNb2Mn3", "space_group": "P4/mmm", "property": "magnetic ground state among collinear orders", "method": {"name": "r²SCAN", "program": "dft", "known_error": "On metals of V to Ni other than oxides and halides in our tests, it told rightly whether a magnet has a net moment or is an antiferromagnet in 82 of 96, made strong magnets' net moments 14% too large on average, and gave moments to 13 of 22 that have no magnetic order. Its competing phases and elements may have used any of our builds. Put on one zero, their energies agreed within 0.13 meV per atom in nine of ten, but about one magnetic run in fifty ended in another state."}, "notes": ["The moments are spins alone, and a site's is that within a sphere whose radius is about 0.4 of its atom's shortest bond.", "A label such as Mn1 counts that element's sites, in the structure's order.", "Moments that are too large can reverse the polarisation's sign, as they do in iron.", "In our tests r²SCAN made most magnetic metals' net moments too large, a few by over half. A weak moment can be several times too large, and even a large one may not be real.", "r²SCAN's large moments on Mn made several metals' volumes over 5% too large in our tests."], "caution": "Some of these results are doubtful; see the notes after them.", "values": {"magnetic_order": "ferrimagnetic", "kind_of_order_is_decided_in_this_method": false, "net_moment_μB_per_formula_unit": 4.76, "magnetisation_T": 0.56, "site_moments_μB": {"Zr": -0.66, "Nb": -1.02, "Mn1": 2.65, "Mn2": 3.08}, "spin_polarisation_at_fermi_level_percent": -33, "list_of_orders": [{"order": "parallel spins on Mn1 and Mn2 with Zr and Nb opposed", "energy_meV_per_magnetic_atom": 0}, {"order": "spins opposed in none of the Mn1–Mn2 pairs at 2.99 Å, none of the Mn1–Mn1 pairs at 3.18 Å and all of the Mn2–Mn2 pairs at 3.91 Å", "energy_meV_per_magnetic_atom": 70}, {"order": "spins opposed in none of the Mn1–Mn2 pairs at 2.99 Å, half of the Mn1–Mn1 pairs at 3.18 Å and none of the Mn2–Mn2 pairs at 3.91 Å", "energy_meV_per_magnetic_atom": 114}, {"order": "spins opposed in all of the Mn1–Mn2 pairs at 2.99 Å, none of the Mn1–Mn1 pairs at 3.18 Å and none of the Mn2–Mn2 pairs at 3.91 Å", "energy_meV_per_magnetic_atom": 114}]}, "structure": {"cell": {"a": 3.177, "c": 9.89}, "sites": [["Zr", "1a", 0, 0, 0], ["Nb", "2g", 0, 0, 0.3412], ["Mn", "1d", 0.5, 0.5, 0.5], ["Mn", "2h", 0.5, 0.5, 0.1978]], "relaxed_in": "r²SCAN", "starting_structure": "a calculated one from the Alexandria database"}, "ground_state": {"method": "r²SCAN", "program": "dft", "energy_above_hull_meV_per_atom": 148}, "notes_on_the_results": {"notes": ["By their coarse meshes of k-points, the list's energies can be several meV off.", "The polarisation is averaged over about 0.1 eV, and is negative since it favours the minority spin.", "The magnetic order is undecided, since the lowest states are too close to rank with confidence. One of them has a net moment of 4.3 μB per formula unit, and the values are for another.", "This is the lowest state found from 27 collinear starts. The list's distances and energies, per Mn, are from rougher runs with fewer k-points, on one structure close to the final one. With the two compared states relaxed and with the full k-points, the best other state whose large spins aren't parallel, which has no moments, lies 13.4 meV per Mn higher. The list leaves out further states, from +281 up."]}}